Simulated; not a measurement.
{"formula": "HfZrO4", "space_group": "P-4m2", "property": "electronic permittivity and Born charges", "method": {"name": "HSE06 perturbation theory, with the ions held, on the structure from r²SCAN", "program": "dft", "known_error": "In our tests of HSE06 on 19 crystals without moments, the electronic permittivity was typically 2% from the measured one, and at worst 35% too low."}, "notes": ["The indices and the reflectance, at normal incidence, hold well below the gap and above the vibrations, and the polarisability is by Clausius and Mossotti's relation. A single permittivity is a mean over directions, and the single index and the reflectance follow from the mean electronic permittivity. The principal indices are listed lowest first, and the birefringence is their spread.", "Tensors have x along a and y in the plane of a and b, and a Born tensor is that of the atom at its site's listed position, with a row for each direction of the field. An element's sites are numbered in the structure's order.", "The structure's stability wasn't tested in HSE06.", "The values leave out spin–orbit coupling.", "The remaining notes are on the crystal's structure and ground state.", "The gap in r²SCAN is typically 20 to 30% too narrow, by our tests."], "values": {"electronic_permittivity": 4.59, "refractive_index": 2.14, "principal_refractive_indices": [2.075, 2.177, 2.177], "birefringence": 0.102, "reflectance_below_the_gap": 0.132, "electronic_polarisability_Å3_per_formula_unit": 8.74, "electronic_permittivity_tensor": [[4.74, 0, 0], [0, 4.74, 0], [0, 0, 4.31]], "born_charges_e": [{"site": "Hf", "mean": 5.26, "tensor": [[5.42, 0, 0], [0, 5.42, 0], [0, 0, 4.93]]}, {"site": "Zr", "mean": 5.34, "tensor": [[5.62, 0, 0], [0, 5.62, 0], [0, 0, 4.76]]}, {"site": "O1", "mean": -2.62, "tensor": [[-2.05, 0, 0], [0, -3.4, 0], [0, 0, -2.42]]}, {"site": "O2", "mean": -2.68, "tensor": [[-3.54, 0, 0], [0, -2.05, 0], [0, 0, -2.43]]}]}, "structure": {"cell": {"a": 3.589, "c": 5.215}, "sites": [["Hf", "1a", 0, 0, 0], ["Zr", "1c", 0.5, 0.5, 0.5], ["O", "2g", 0, 0.5, 0.1951], ["O", "2g", 0, 0.5, 0.6979]], "relaxed_in": "r²SCAN", "starting_structure": "an ordered model of a disordered alloy, made by putting other elements into a structure from the Materials Project or the Crystallography Open Database and relaxing it with the learned potential PET-OMat"}, "ground_state": {"method": "r²SCAN", "program": "dft", "energy_above_hull_meV_per_atom": 38, "magnetic_order": "none"}, "run_times": {"this_property": ["HSE06 single point (6 atoms, 36 k-points): 6 s on 16 vCPUs (AMD EPYC).", "HSE06 DFPT permittivity and Born charges with their ground state (6 atoms, 36 k-points, 144-point k-mesh for the field's response in a reduced basis, 48-point k-mesh for the exact exchange in that response): 4.4 min on 16 vCPUs (AMD EPYC).", "Together these used 73 vCPU-minutes."]}}